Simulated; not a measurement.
{"formula": "BaMgCu", "space_group": "I4/mmm", "property": "electric field gradients and quadrupole couplings", "method": {"name": "r²SCAN", "program": "dft", "known_error": "In our tests on 74 crystals, 83 quadrupole couplings of various elements lay typically 10% from the measured ones, and within 25% four times in five, though small ones can be far off."}, "notes": ["The gradients are for atoms at rest. Vzz is the tensor's principal value of largest size. A coupling is the size of eQVzz/h, for the isotope's tabulated quadrupole moment Q (Stone, IAEA, INDC(NDS)-0833, 2021)."], "caution": "Some of these results are doubtful; see the notes after them.", "structure": {"cell": {"a": 4.389, "c": 19.508}, "sites": [["Ba", "4e", 0, 0, 0.1563], ["Mg", "4c", 0, 0.5, 0], ["Cu", "4e", 0, 0, 0.4191]], "relaxed_in": "r²SCAN", "starting_structure": "a calculated one from the Alexandria database"}, "values": {"sites": {"Ba": {"Vzz_1e21_V_per_m2": 0.36, "asymmetry": 0.0, "isotope": "137Ba", "quadrupole_coupling_size_MHz": 2.04, "highest_NQR_line_MHz": 1.02}, "Mg": {"Vzz_1e21_V_per_m2": 1.15, "asymmetry": 0.44, "isotope": "25Mg", "quadrupole_coupling_size_MHz": 5.52, "highest_NQR_line_MHz": 1.6}, "Cu": {"Vzz_1e21_V_per_m2": -0.21, "asymmetry": 0.0, "Vzz_axis": "along c", "isotope": "63Cu", "quadrupole_coupling_size_MHz": 1.13, "highest_NQR_line_MHz": 0.565}}}, "ground_state": {"method": "r²SCAN", "program": "dft", "energy_above_hull_meV_per_atom": 84, "magnetic_order": "none"}, "notes_on_the_results": {"notes": ["At Cu, a coarser mesh of k-points changes the gradient by 5%.", "By Löwdin's projections, Cu's d orbitals hold 9.83 electrons, and dxy + dx²−y² − (dxz + dyz)/2 − dz² is −0.01, with z along the axis of Vzz. These counts move charge from anions to cations, so they compare only between sites with like neighbours, and to about 0.03 electron. A positive imbalance makes Vzz more positive, but uneven p orbitals, which aren't counted, often outweigh it.", "At Ba and Mg, a coarser mesh of k-points may change the gradient by up to a quarter, or by 0.04 × 10²¹ V/m² where it is small."]}, "run_times": {"this_property": ["r²SCAN single point with electric field gradients (6 atoms, 2,352 k-points): 9 s on 16 vCPUs (AMD EPYC).", "r²SCAN single point with electric field gradients (6 atoms, 1,125 k-points): 22 s on 4 vCPUs (AMD EPYC).", "r²SCAN single point (6 atoms, 512 k-points): 19 s on 4 vCPUs (AMD EPYC).", "Together these used 5.1 vCPU-minutes."]}}